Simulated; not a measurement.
{"formula": "SiSe2", "space_group": "Cmc2_1", "property": "effective masses", "method": {"name": "r²SCAN+rVV10 without spin–orbit coupling or phonons, as the bare bands' conductivity masses, averaged over each edge's carriers at 300 K", "program": "The DFT code and BoltzTraP2 26.3.1", "known_error": "In our tests against HSE06 with spin–orbit coupling, r²SCAN's mean masses were 8% off for the electrons of 12 semiconductors and 13% off for the holes of nine, which were mostly too light."}, "notes": ["The layers lie in the ac plane.", "A carrier's mass is the harmonic mean over directions.", "The distance to the next band is the least at one k-point, among the states within 0.1 eV of the edge.", "Values are capped at 50 mₑ. A heavier mass is only rough, and the interpolation's noise can make it far too light.", "Coordinates of k are in the reciprocal axes of the conventional cell.", "The remaining notes are on the crystal's structure and ground state.", "The gap in r²SCAN+rVV10 is typically 20 to 30% too narrow, by our tests."], "values": {"electron_mass_mₑ": 0.31, "electron_masses_by_direction_mₑ": {"along a": 0.17, "along c": 0.42, "along b": 0.67}, "electron_mass_within_layers_mₑ": 0.24, "electron_density_of_states_mass_mₑ": 0.59, "effective_density_of_conduction_states_at_300_K_per_cm3": 1.1e+19, "conduction_bottom_at": "near k = (0, 0, 0.42)", "distance_to_the_next_conduction_band_eV": 0.0, "hole_mass_mₑ": 0.75, "hole_masses_by_direction_mₑ": {"along a": 0.3, "along c": 1.4, "along b": "over 50"}, "hole_mass_within_layers_mₑ": 0.5, "hole_density_of_states_mass_mₑ": 2.4, "effective_density_of_valence_states_at_300_K_per_cm3": 9.1e+19, "valence_top_at": "Γ", "distance_to_the_next_valence_band_eV": 0.29}, "structure": {"cell": {"a": 3.558, "b": 14.283, "c": 6.019}, "sites": [["Si", "4a", 0, 0.0758, 0], ["Se", "4a", 0, 0.0744, 0.3807], ["Se", "4a", 0, 0.3329, 0.3872]], "relaxed_in": "r²SCAN+rVV10", "starting_structure": "a calculated one from the Alexandria database"}, "ground_state": {"method": "r²SCAN+rVV10", "program": "dft", "energy_above_hull_meV_per_atom": 50, "magnetic_order": "none"}, "notes_on_the_results": {"notes": ["Holes, whose edge lies at Γ: 0.30 mₑ along a, 1.44 along c and 880 along b, with a harmonic mean of 0.75. Within the layers the mass runs from 0.30 mₑ along a to 1.44 along c, with a harmonic mean of 0.50. Their density-of-states mass, with all bands and valleys, is 2.36 mₑ. At the edge's own wavevector, the next band lies 0.42 eV lower. Among the states within 0.1 eV of the edge, that vertical distance falls to about 0.29 eV.", "The remaining notes are on the crystal's structure and ground state.", "The crystal's relaxation began in space group Cm with 6 atoms in the primitive cell, and ended within 0.03 Å of the higher symmetry of space group Cmc2_1.", "The crystal lies 50 meV per atom above another structure of this formula, one built by analogy with a form of SiS₂, in space group P2_1/c.", "Another structure of this formula, a measured one (COD 2107125) in space group Ibam, whose strongest bonds, judged by their lengths, form chains, lies 35 meV per atom below the crystal."]}, "run_times": {"this_property": ["r²SCAN+rVV10 single point with band energies, 2 runs (6 atoms, 60 k-points): 6 s (bands at 2 k-points) and 17 s (bands at 104 k-points) on 4 vCPUs (AMD EPYC).", "r²SCAN+rVV10 single point with band energies, 4 runs (6 atoms, 60 k-points): from 6 s (bands at 247 k-points) to 10 s (bands at 320 k-points) on 16 vCPUs (AMD EPYC), summing to 31 s.", "BoltzTraP2, band interpolation and Boltzmann transport (6 atoms, 4 bands, 573 irreducible k-points): 10 s on 4 vCPUs (AMD EPYC).", "Together these used 10 vCPU-minutes."]}}